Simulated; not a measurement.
{"material": "SnS₂ on phosphorene", "family": "stacked monolayers of unlike semiconductors", "design": {"first": "phosphorene", "second": "SnS2"}, "what": "The band offsets of one monolayer on another. The barrier for an electron is the second sheet's conduction edge less the first's, and for a hole the first's valence edge less the second's. Where a sheet's two faces are of different elements, the one named last faces the other sheet. A polar sheet's free structure may be given either way up. No sheet's stability was tested. Structures are Cartesian, in Å.", "method": "Each free sheet is relaxed in r²SCAN+rVV10 within its structure type, after a rough relaxation in PBEsol. Its band edges against the vacuum are HSE06's, with r²SCAN's shift by spin–orbit coupling. A slightly strained common cell, relaxed in r²SCAN+rVV10, adds the dipole that joining makes. It stands for a twisted or incommensurate stack, on which the spacing and binding depend. The sheets' mixing of states and screening of each other are left out, as are excitons, and an alloy is one ordered cell. All is in VASP, without spin polarisation.", "check_against_measurements": {"summary": "No barrier for electrons was scored against a measurement in this family. Five between dichalcogenides of Mo, W or Pt were missed by 0.07 eV on average (Baranowski 2017, Li 2021, Catanzaro 2023, Zhao 2024, Zhang 2025). The one that was found for another sheet, from MoS₂ into BN, is converted from two measurements for holes that disagree (Xing 2020, Huberich 2026), and the calculation is 1.3 eV under their mean. The barrier for holes failed its check, mostly through doubtful measurements that it missed by up to 2.8 eV, as from WSe₂ into SnS₂ (Zribi 2019). It was 0.4 to 0.5 eV too small into BN from three dichalcogenides (Ulstrup 2019, Sushko 2020, Magorrian 2022), and 0.4 too large from MoSe₂ into PbI₂ (Xiao 2020). From WS₂ into GaS it is 0.97 eV, against 0.58 for stoichiometric GaS and 0.92 for a sulphur-poor film (Lu 2021). The least change below is a guess from those misses. No binding energy was checked.", "properties": {"barrier for electrons": {"bar": "unchecked", "least_change_taken_as_resolved": "0.6 eV"}}, "failed": {"barrier for holes": "an error in a change of 1.12 eV, against a bar of 0.35 and 1.07 for predicting no change, mostly through three doubtful measurements among nine"}}, "caution": "Some of these results are doubtful; see the notes after them.", "first": {"name": "phosphorene", "formula": "P", "structure_type": "puckered, like black phosphorus", "edges_against_the_facing_vacuum_eV": {"r2SCAN": {"valence": -5.189, "conduction": -4.121}, "HSE06": {"valence": -5.442, "conduction": -3.887}, "HSE06_with_spin_orbit_shift": {"valence": -5.441, "conduction": -3.887}}, "edges_in_this_cell's_zone": ["0.09 Å⁻¹ from Γ", "Γ"], "gap_eV": 1.554, "least_direct_gap_eV": 1.555, "vacuum_rise_from_far_to_facing_side_eV": 0.0, "before_relaxing": {"symbols": ["P", "P", "P", "P"], "cell": [[3.2956, 0.0, 0.0], [0.0, 4.5368, 0.0], [0.0, 0.0, 16.0972]], "positions": [[0.0, 0.362944, 9.0972], [1.6478, 1.905456, 9.0972], [1.6478, 2.631344, 7.0], [0.0, -0.362944, 7.0]]}, "relaxed": {"symbols": ["P", "P", "P", "P"], "cell": [[3.280529, 0.0, 0.0], [0.0, 4.582374, 0.0], [0.0, 0.0, 16.082284]], "positions": [[0.0, 0.414175, 9.082284], [1.640265, 1.877012, 9.082284], [1.640265, 2.705361, 7.0], [0.0, 4.168199, 7.0]]}}, "second": {"name": "SnS2", "formula": "SnS2", "structure_type": "octahedra, like CdI₂", "edges_against_the_facing_vacuum_eV": {"r2SCAN": {"valence": -7.094, "conduction": -5.125}, "HSE06": {"valence": -7.396, "conduction": -4.936}, "HSE06_with_spin_orbit_shift": {"valence": -7.391, "conduction": -4.934}}, "edges_in_this_cell's_zone": ["0.28 Å⁻¹ from Γ", "M"], "gap_eV": 2.457, "least_direct_gap_eV": 2.74, "vacuum_rise_from_far_to_facing_side_eV": 0.0, "before_relaxing": {"symbols": ["S", "Sn", "S"], "cell": [[3.4892, 0.0, 0.0], [-1.7446, 3.021736, 0.0], [0.0, 0.0, 16.753491]], "positions": [[-0.0, 2.014491, 7.0], [0.0, 0.0, 8.376745], [1.7446, 1.007245, 9.753491]]}, "relaxed": {"symbols": ["S", "Sn", "S"], "cell": [[3.656027, 0.0, 0.0], [-1.828014, 3.166213, 0.0], [0.0, 0.0, 16.933342]], "positions": [[-0.0, 2.110808, 7.0], [-0.0, 0.0, 8.466671], [1.828014, 1.055404, 9.933342]]}}, "alignment": "type II, with electrons in SnS₂ and holes in phosphorene, 0.62 eV apart", "barriers_from_first_into_second_eV": {"electron": -0.934, "hole": 1.836}, "stack": {"principal_strains": [[0.0127, -0.0117], [0.0122, -0.0123]], "spacing_A": 3.402, "rigid_binding_meV_per_A2": 15.62, "rise_of_second_sheet_by_the_dipole_eV": 0.113, "before_relaxing": {"symbols": ["P", "P", "P", "P", "P", "P", "P", "P", "P", "P", "P", "P", "P", "P", "P", "P", "P", "P", "P", "P", "P", "P", "P", "P", "P", "P", "P", "P", "P", "P", "P", "P", "P", "P", "P", "P", "P", "P", "P", "P", "S", "Sn", "S", "S", "Sn", "S", "S", "Sn", "S", "S", "Sn", "S", "S", "Sn", "S", "S", "Sn", "S", "S", "Sn", "S", "S", "Sn", "S", "S", "Sn", "S", "S", "Sn", "S", "S", "Sn", "S", "S", "Sn", "S", "S", "Sn", "S"], "cell": [[9.703613, 0.0, 0.0], [-3.831636, 15.504578, 0.0], [0.0, 0.0, 22.426626]], "positions": [[0.818427, 13.813983, 9.082284], [1.592625, 11.76857, 9.082284], [2.363532, 11.488296, 7.0], [4.312128, 12.5438, 7.0], [5.083036, 12.263525, 9.082284], [5.857234, 10.218112, 9.082284], [6.628141, 9.937838, 7.0], [-1.126877, 10.993342, 7.0], [-0.355969, 10.713067, 9.082284], [0.41823, 8.667655, 9.082284], [1.189137, 8.387381, 7.0], [3.137732, 9.442884, 7.0], [3.90864, 9.16261, 9.082284], [4.682839, 7.117197, 9.082284], [5.453746, 6.836923, 7.0], [7.402341, 7.892426, 7.0], [-1.530364, 7.612152, 9.082284], [-0.756165, 5.566739, 9.082284], [0.014742, 5.286465, 7.0], [1.963337, 6.341968, 7.0], [2.734245, 6.061694, 9.082284], [3.508443, 4.016281, 9.082284], [4.27935, 3.736007, 7.0], [6.227946, 4.791511, 7.0], [6.998854, 4.511236, 9.082284], [7.773052, 2.465823, 9.082284], [8.543959, 2.185549, 7.0], [0.788941, 3.241053, 7.0], [1.559849, 2.960778, 9.082284], [2.334048, 0.915366, 9.082284], [3.104955, 0.635092, 7.0], [5.05355, 1.690595, 7.0], [5.824458, 1.410321, 9.082284], [2.767021, 14.869486, 9.082284], [3.537928, 14.589212, 7.0], [9.318159, 0.140137, 7.0], [-3.446182, 15.364441, 9.082284], [-2.671983, 13.319028, 9.082284], [-1.901076, 13.038754, 7.0], [0.047519, 14.094257, 7.0], [6.444789, 4.543087, 15.426626], [7.793475, 6.133299, 13.959955], [5.704743, 6.530853, 12.493284], [5.83615, 0.965107, 15.426626], [7.184835, 2.55532, 13.959955], [5.096103, 2.952874, 12.493284], [4.224652, 10.506386, 15.426626], [5.573337, 12.096598, 13.959955], [3.484605, 12.494152, 12.493284], [3.616012, 6.928407, 15.426626], [4.964697, 8.518619, 13.959955], [2.875965, 8.916173, 12.493284], [3.007372, 3.350427, 15.426626], [4.356058, 4.940639, 13.959955], [2.267325, 5.338193, 12.493284], [-1.432904, 15.277025, 15.426626], [3.747418, 1.36266, 13.959955], [1.658686, 1.760214, 12.493284], [1.395874, 12.891706, 15.426626], [2.744559, 14.481918, 13.959955], [0.655827, 14.879472, 12.493284], [0.787234, 9.313726, 15.426626], [2.13592, 10.903939, 13.959955], [0.047187, 11.301493, 12.493284], [0.178594, 5.735747, 15.426626], [1.52728, 7.325959, 13.959955], [-0.561452, 7.723513, 12.493284], [9.273567, 2.157767, 15.426626], [0.91864, 3.74798, 13.959955], [8.533521, 4.145534, 12.493284], [4.833291, 14.084366, 15.426626], [0.31, 0.17, 13.959955], [7.924881, 0.567554, 12.493284], [-2.041544, 11.699046, 15.426626], [-0.692858, 13.289258, 13.959955], [-2.78159, 13.686812, 12.493284], [7.053429, 8.121066, 15.426626], [-1.301498, 9.711279, 13.959955], [6.313383, 10.108833, 12.493284]]}, "relaxed": {"symbols": ["P", "P", "P", "P", "P", "P", "P", "P", "P", "P", "P", "P", "P", "P", "P", "P", "P", "P", "P", "P", "P", "P", "P", "P", "P", "P", "P", "P", "P", "P", "P", "P", "P", "P", "P", "P", "P", "P", "P", "P", "S", "Sn", "S", "S", "Sn", "S", "S", "Sn", "S", "S", "Sn", "S", "S", "Sn", "S", "S", "Sn", "S", "S", "Sn", "S", "S", "Sn", "S", "S", "Sn", "S", "S", "Sn", "S", "S", "Sn", "S", "S", "Sn", "S", "S", "Sn", "S"], "cell": [[9.703613, 0.0, 0.0], [-3.831636, 15.504578, 0.0], [0.0, 0.0, 22.455843]], "positions": [[0.811348, 13.815606, 9.107866], [1.593698, 11.752224, 9.118962], [2.358861, 11.497779, 7.026218], [4.310485, 12.535693, 7.026017], [5.089594, 12.26898, 9.110891], [5.867519, 10.205239, 9.084823], [6.630466, 9.947013, 7.0], [-1.122233, 10.984797, 7.011034], [-0.370469, 10.718652, 9.103986], [0.420205, 8.660741, 9.119305], [1.184819, 8.394696, 7.026357], [3.134881, 9.433948, 7.013141], [3.910012, 9.179299, 9.096312], [4.684122, 7.113796, 9.101641], [5.456779, 6.846012, 7.01719], [7.409206, 7.883009, 7.018639], [-1.542413, 7.625492, 9.114846], [-0.752795, 5.563181, 9.120122], [0.012194, 5.295412, 7.027953], [1.965588, 6.332324, 7.016687], [2.730284, 6.080313, 9.103235], [3.511541, 4.011989, 9.122175], [4.278166, 3.746958, 7.031311], [6.230479, 4.784412, 7.030065], [6.995013, 4.521909, 9.122478], [7.77601, 2.454799, 9.120745], [8.543277, 2.193605, 7.029411], [0.792866, 3.232312, 7.029045], [1.556177, 2.972444, 9.120324], [2.343196, 0.905616, 9.120646], [3.101508, 0.643345, 7.027557], [5.053246, 1.682565, 7.028169], [5.820603, 1.416671, 9.119052], [2.766808, 14.85465, 9.118342], [3.536832, 14.597169, 7.028838], [9.321712, 0.129669, 7.034217], [-3.445334, 15.369188, 9.125481], [-2.657624, 13.303779, 9.098284], [-1.903133, 13.048242, 7.008162], [0.049561, 14.084228, 7.017793], [6.442947, 4.537398, 15.455692], [7.791068, 6.128653, 13.986297], [5.71251, 6.529182, 12.514383], [5.836869, 0.964713, 15.451798], [7.183555, 2.554324, 13.980653], [5.099551, 2.959905, 12.510302], [4.219026, 10.505157, 15.453214], [5.567915, 12.098262, 13.989297], [3.484721, 12.49636, 12.509415], [3.614306, 6.924787, 15.452508], [4.963568, 8.514144, 13.985445], [2.87475, 8.91056, 12.514161], [3.003728, 3.343425, 15.454713], [4.35798, 4.936481, 13.9857], [2.26935, 5.331018, 12.515552], [-1.434836, 15.274682, 15.451553], [3.749982, 1.365036, 13.984625], [1.656893, 1.761913, 12.516834], [1.394203, 12.894426, 15.453376], [2.74575, 14.484409, 13.981469], [0.655812, 14.890972, 12.512408], [0.78133, 9.315952, 15.454331], [2.13781, 10.906692, 13.986228], [0.055236, 11.30763, 12.520172], [0.175652, 5.735425, 15.452786], [1.528478, 7.32575, 13.986566], [-0.555426, 7.72312, 12.518052], [-0.433927, 2.156119, 15.452157], [0.918848, 3.747684, 13.986084], [8.537734, 4.143894, 12.510959], [4.826297, 14.08503, 15.455843], [0.305755, 0.172513, 13.988139], [7.925547, 0.570042, 12.505584], [-2.04256, 11.699285, 15.450656], [-0.690139, 13.293521, 13.988005], [-2.78531, 13.692865, 12.522566], [7.04946, 8.117053, 15.453757], [-1.300743, 9.70996, 13.990649], [6.316732, 10.112461, 12.523953]]}}, "notes_on_the_results": {"warnings": ["Whatever its alignment is said to be, the junction has next to no gap, by HSE06's or r²SCAN's edges or at the k-points of the strained stack. Electrons can then cross between the sheets, which the stack's coarse k-mesh counts badly, so the dipole, the barriers and the type of alignment are unreliable."]}, "run_times": ["r²SCAN+rVV10 relaxation of a free sheet in VASP, on 10×7 k-points (4 atoms): 327 s on 16 vCPUs (Intel Xeon).", "r²SCAN and HSE06 bands of a free sheet in VASP, on 14×10 k-points (4 atoms): 232 s on 16 vCPUs (AMD EPYC).", "r²SCAN bands of a free sheet with spin–orbit coupling in VASP, on 42×30 k-points (4 atoms): 852 s on 16 vCPUs (AMD EPYC).", "r²SCAN+rVV10 relaxation of a free sheet in VASP, on 9×9 k-points (3 atoms): 256 s on 16 vCPUs (AMD EPYC).", "r²SCAN and HSE06 bands of a free sheet in VASP, on 18×18 k-points (3 atoms): 174 s on 16 vCPUs (Intel Xeon).", "r²SCAN bands of a free sheet with spin–orbit coupling in VASP, on 36×36 k-points (3 atoms): 240 s on 16 vCPUs (Intel Xeon).", "r²SCAN+rVV10 search for the stack's spacing in VASP, on 3×2 k-points (79 atoms): 839 s on 60 vCPUs (Intel Xeon).", "r²SCAN+rVV10 relaxation of the stack in VASP, on 3×2 k-points (79 atoms): 2,016 s on 60 vCPUs (Intel Xeon).", "r²SCAN+rVV10 energy and dipole of the stack in VASP, on 3×2 k-points (79 atoms): 2,028 s on 60 vCPUs (Intel Xeon).", "r²SCAN+rVV10 energy and dipole of the stack's lower sheet in VASP, on 3×2 k-points (40 atoms): 280 s on 60 vCPUs (AMD EPYC).", "r²SCAN+rVV10 energy and dipole of the stack's upper sheet in VASP, on 3×2 k-points (39 atoms): 556 s on 60 vCPUs (AMD EPYC)."]}